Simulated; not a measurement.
{"formula": "Bi13O20", "space_group": "I23", "property": "infrared spectrum", "method": {"name": "r²SCAN, from the harmonic vibrations at Γ and the Born charges, with those charges from Berry phases, and with the electronic permittivity in HSE06", "program": "dft", "known_error": "In our tests of r²SCAN on 200 measured infrared and Raman lines of 41 crystals, half of the frequencies were within 1.6% and nine in ten within 7%, soft ones worst, but no intensity was compared with a measurement; none of those tests was on a magnet."}, "notes": ["In our tests HSE06's electronic permittivity was 5% below the measured one in MnO, and 7 to 25% below PBEsol+U's in four oxides.", "By symmetry, the optical modes are 8A + 8E, seen in Raman spectra alone; and 24T, seen in both Raman and infrared spectra.", "Only a few kinds of bond are examined in naming a mode's motion, so it may also stretch others.", "The lines are at their harmonic, transverse frequencies. Stability away from Γ wasn't calculated. Intensities are areas, averaged over directions and for a mole of the formula as it's written. A relative one has the largest as 100, and is null where symmetry forbids the line. Only the main shares of the kinetic energy are given.", "The values leave out spin–orbit coupling.", "The remaining notes are on the crystal's structure and ground state.", "r²SCAN can choose the wrong magnetic order, or give one to a crystal that really has none."], "caution": "Some of these results are doubtful; see the notes after them.", "structure": {"cell": {"a": 10.322}, "sites": [["Bi", "2a", 0, 0, 0], ["Bi", "24f", 0.016, 0.1772, 0.6789], ["O", "8c", 0.1187, 0.1187, 0.1187], ["O", "8c", 0.3133, 0.3133, 0.3133], ["O", "24f", 0.0091, 0.3665, 0.2584]], "relaxed_in": "r²SCAN", "starting_structure": "a calculated one from the Materials Project"}, "values": {"infrared_active_lines": 24, "strongest_line_cm-1": 284, "its_intensity_km_per_mol": 8213, "total_intensity_km_per_mol": 35026, "highest_polar_longitudinal_frequency_cm-1": 620, "lines": [{"frequency_cm-1": 39, "symmetry": "T", "relative_intensity": 14, "raman_active": true, "kinetic_energy": "Bi 83%, O 17%"}, {"frequency_cm-1": 46, "symmetry": "T", "relative_intensity": 2, "raman_active": true, "kinetic_energy": "Bi 97%"}, {"frequency_cm-1": 53, "symmetry": "T", "relative_intensity": 0, "raman_active": true, "kinetic_energy": "Bi 96%"}, {"frequency_cm-1": 62, "symmetry": "A", "relative_intensity": null, "raman_active": true, "kinetic_energy": "Bi 89%"}, {"frequency_cm-1": 66, "symmetry": "E", "relative_intensity": null, "raman_active": true, "kinetic_energy": "Bi 98%"}, {"frequency_cm-1": 74, "symmetry": "T", "relative_intensity": 0, "raman_active": true, "kinetic_energy": "Bi 89%"}, {"frequency_cm-1": 82, "symmetry": "A", "relative_intensity": null, "raman_active": true, "kinetic_energy": "Bi 79%, O 21%"}, {"frequency_cm-1": 85, "symmetry": "T", "relative_intensity": 0, "raman_active": true, "kinetic_energy": "Bi 89%"}, {"frequency_cm-1": 86, "symmetry": "E", "relative_intensity": null, "raman_active": true, "kinetic_energy": "Bi 94%"}, {"frequency_cm-1": 100, "symmetry": "T", "relative_intensity": 16, "raman_active": true, "kinetic_energy": "Bi 87%"}, {"frequency_cm-1": 103, "symmetry": "T", "relative_intensity": 30, "raman_active": true, "kinetic_energy": "Bi 75%, O 25%"}, {"frequency_cm-1": 110, "symmetry": "T", "relative_intensity": 3, "raman_active": true, "kinetic_energy": "Bi 85%, O 15%"}, {"frequency_cm-1": 126, "symmetry": "E", "relative_intensity": null, "raman_active": true, "kinetic_energy": "Bi 92%"}, {"frequency_cm-1": 127, "symmetry": "T", "relative_intensity": 3, "raman_active": true, "kinetic_energy": "Bi 85%, O 15%"}, {"frequency_cm-1": 145, "symmetry": "A", "relative_intensity": null, "raman_active": true, "kinetic_energy": "Bi 83%, O 17%"}, {"frequency_cm-1": 149, "symmetry": "T", "relative_intensity": 65, "raman_active": true, "kinetic_energy": "O 65%, Bi 35%"}, {"frequency_cm-1": 162, "symmetry": "T", "relative_intensity": 3, "raman_active": true, "kinetic_energy": "O 91%"}, {"frequency_cm-1": 166, "symmetry": "A", "relative_intensity": null, "raman_active": true, "kinetic_energy": "O 78%, Bi 22%"}, {"frequency_cm-1": 183, "symmetry": "E", "relative_intensity": null, "raman_active": true, "kinetic_energy": "O 97%"}, {"frequency_cm-1": 194, "symmetry": "T", "relative_intensity": 7, "raman_active": true, "kinetic_energy": "O 98%"}, {"frequency_cm-1": 213, "symmetry": "T", "relative_intensity": 1, "raman_active": true, "kinetic_energy": "O 81%, Bi 19%"}, {"frequency_cm-1": 239, "symmetry": "A", "relative_intensity": null, "raman_active": true, "kinetic_energy": "O 88%"}, {"frequency_cm-1": 240, "symmetry": "T", "relative_intensity": 8, "raman_active": true, "kinetic_energy": "O 94%"}, {"frequency_cm-1": 259, "symmetry": "T", "relative_intensity": 17, "raman_active": true, "kinetic_energy": "O 96%"}, {"frequency_cm-1": 271, "symmetry": "E", "relative_intensity": null, "raman_active": true, "kinetic_energy": "O 97%"}, {"frequency_cm-1": 284, "symmetry": "T", "relative_intensity": 100, "raman_active": true, "kinetic_energy": "O 88%", "motion": "stretches Bi–O"}, {"frequency_cm-1": 313, "symmetry": "A", "relative_intensity": null, "raman_active": true, "kinetic_energy": "O 89%", "motion": "stretches Bi–O"}, {"frequency_cm-1": 346, "symmetry": "T", "relative_intensity": 11, "raman_active": true, "kinetic_energy": "O 96%", "motion": "stretches Bi–O"}, {"frequency_cm-1": 352, "symmetry": "E", "relative_intensity": null, "raman_active": true, "kinetic_energy": "O 96%", "motion": "stretches Bi–O"}, {"frequency_cm-1": 364, "symmetry": "T", "relative_intensity": 0, "raman_active": true, "kinetic_energy": "O 95%", "motion": "stretches Bi–O"}, {"frequency_cm-1": 419, "symmetry": "T", "relative_intensity": 2, "raman_active": true, "kinetic_energy": "O 89%", "motion": "stretches Bi–O"}, {"frequency_cm-1": 431, "symmetry": "E", "relative_intensity": null, "raman_active": true, "kinetic_energy": "O 98%", "motion": "stretches Bi–O"}, {"frequency_cm-1": 447, "symmetry": "T", "relative_intensity": 68, "raman_active": true, "kinetic_energy": "O 97%", "motion": "stretches Bi–O"}, {"frequency_cm-1": 477, "symmetry": "T", "relative_intensity": 2, "raman_active": true, "kinetic_energy": "O 97%", "motion": "stretches Bi–O"}, {"frequency_cm-1": 516, "symmetry": "A", "relative_intensity": null, "raman_active": true, "kinetic_energy": "O 100%", "motion": "stretches Bi–O"}, {"frequency_cm-1": 522, "symmetry": "T", "relative_intensity": 51, "raman_active": true, "kinetic_energy": "O 96%", "motion": "stretches Bi–O"}, {"frequency_cm-1": 546, "symmetry": "A", "relative_intensity": null, "raman_active": true, "kinetic_energy": "O 97%", "motion": "stretches Bi–O"}, {"frequency_cm-1": 566, "symmetry": "T", "relative_intensity": 17, "raman_active": true, "kinetic_energy": "O 96%", "motion": "stretches Bi–O"}, {"frequency_cm-1": 609, "symmetry": "T", "relative_intensity": 3, "raman_active": true, "kinetic_energy": "O 96%", "motion": "stretches Bi–O"}, {"frequency_cm-1": 623, "symmetry": "E", "relative_intensity": null, "raman_active": true, "kinetic_energy": "O 96%", "motion": "stretches Bi–O"}]}, "ground_state": {"method": "r²SCAN", "program": "dft", "energy_above_hull_meV_per_atom": 24, "magnetic_order": "ferromagnetic", "kind_of_order_is_decided_in_this_method": false}, "notes_on_the_results": {"notes": ["Those differ slightly, which adds to the error of any difference between the runs, and can by itself fail a check.", "The Born charges, as means over directions and each element's atoms, are 4.26 for Bi and −2.77 for O. A line's dipole needn't follow from the mean Born charges, since their principal values run from 3.22 to 5.50 for Bi and from −4.11 to −1.43 for O. A flat surface's strongest phonon polariton, at which the permittivity is −1, lies at 589 cm⁻¹, and most of its motion is that of lines of higher frequency than the one at 284 cm⁻¹.", "The remaining notes are on the crystal's structure and ground state.", "The magnetic order is undecided, since the lowest states are too close to rank with confidence.", "The gap depends on the order: in r²SCAN and on the same k-points, another state, with opposed spins and no net moment, has a gap that is 0.06 eV wider.", "Where a spin is spread over several atoms, as here, the gap in r²SCAN was typically about half of HSE06's in our tests."]}, "run_times": {"this_property": ["r²SCAN finite-difference Γ-point phonons with their ground state (33 atoms, 4×4×4 k-mesh, spin-polarised): 16 min on 16 vCPUs (AMD EPYC).", "r²SCAN single point with Berry-phase polarisation, 18 runs (33 atoms, 5×5×5 k-mesh, spin-polarised): 31 s to 2.8 min each on 16 vCPUs (AMD EPYC), summing to 40 min.", "HSE06 single point (33 atoms, 3×3×3 k-mesh, spin-polarised): 1.7 min on 16 vCPUs (AMD EPYC).", "HSE06 DFPT permittivity and Born charges with their ground state (33 atoms, 3×3×3 k-mesh, further k-points of its own for the field's response, spin-polarised): 15 min on 32 vCPUs (AMD EPYC).", "r²SCAN finite-difference Γ-point phonons with their ground state (33 atoms, 6×6×6 k-mesh, spin-polarised): 70 min on 16 vCPUs (AMD EPYC).", "Together these used 42 vCPU-hours."]}}